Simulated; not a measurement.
{"formula": "VMo2Cr6", "space_group": "C2/m", "property": "electric field gradients and quadrupole couplings", "method": {"name": "r²SCAN", "program": "dft", "known_error": "In our tests on 74 crystals, none a known magnet or with a U, 83 quadrupole couplings lay typically 10% from the measured ones, but small ones can be far off, and in four salts with nearly degenerate d orbitals Fe's Mössbauer splittings were mostly 1.6 to 3 times too large."}, "notes": ["The gradients are for atoms at rest. Vzz is the tensor's principal value of largest size. A coupling is the size of eQVzz/h, for the isotope's tabulated quadrupole moment Q (Stone, IAEA, INDC(NDS)-0833, 2021). A site's number counts its element's sites in the structure's order.", "The gradients are those of the magnetic state, whose order, uneven filling of the orbitals or slight distortion can give a site a gradient or an asymmetry that the structure's symmetry forbids. Where it makes a site's atoms differ, the largest is given. An NQR line leaves out the hyperfine field of that order, which would split it.", "The remaining notes are on the crystal's structure and ground state.", "r²SCAN puts the magnetic metals Cr, Fe and Co too low in energy beside many of their compounds, so one that has been made can seem unstable, most of all where that element is among its competing phases.", "r²SCAN can give a metal moments that are too large, or that the real one lacks, and can choose the wrong order."], "caution": "Some of these results are doubtful; see the notes after them.", "structure": {"cell": {"a": 9.52, "b": 3.005, "c": 9.015, "beta": 108.72}, "sites": [["V", "2a", 0, 0, 0], ["Mo", "4i", 0.3333, 0, 0.7787], ["Cr", "4i", 0.0021, 0, 0.3359], ["Cr", "4i", 0.3317, 0, 0.113], ["Cr", "4i", 0.3346, 0, 0.4436]], "relaxed_in": "r²SCAN", "starting_structure": "a calculated one from the Alexandria database"}, "values": {"sites": {"V": {"Vzz_1e21_V_per_m2": 1.29, "asymmetry": 0.31, "Vzz_axis": "at 85° to its shortest bond (to Mo)", "isotope": "51V", "quadrupole_coupling_size_MHz": 1.62, "highest_NQR_line_MHz": 0.343}, "Mo": {"Vzz_1e21_V_per_m2": -1.49, "asymmetry": 0.43, "isotope": "95Mo", "quadrupole_coupling_size_MHz": 0.792, "highest_NQR_line_MHz": 0.23}, "Cr1": {"Vzz_1e21_V_per_m2": 0.77, "asymmetry": 0.78, "isotope": "53Cr", "quadrupole_coupling_size_MHz": 2.81, "highest_NQR_line_MHz": 1.54}, "Cr2": {"Vzz_1e21_V_per_m2": 1.13, "asymmetry": 0.82, "isotope": "53Cr", "quadrupole_coupling_size_MHz": 4.11, "highest_NQR_line_MHz": 2.27}, "Cr3": {"Vzz_1e21_V_per_m2": -0.93, "asymmetry": 0.1, "isotope": "53Cr", "quadrupole_coupling_size_MHz": 3.37, "highest_NQR_line_MHz": 1.69}}}, "ground_state": {"method": "r²SCAN", "program": "dft", "energy_above_hull_meV_per_atom": 113, "magnetic_order": "antiferromagnetic"}, "notes_on_the_results": {"notes": ["At V, a coarser mesh of k-points changes the gradient by 7%.", "By Löwdin's projections, V's d orbitals hold 3.93 electrons, and dxy + dx²−y² − (dxz + dyz)/2 − dz² is +0.07, with z along the axis of Vzz. These counts move charge from anions to cations, so they compare only between sites with like neighbours, and to about 0.03 electron. A positive imbalance makes Vzz more positive, but uneven p orbitals, which aren't counted, often outweigh it.", "At Mo, Cr1, Cr2 and Cr3, a coarser mesh of k-points may change the gradient by up to a quarter, or by 0.04 × 10²¹ V/m² where it is small.", "Where the asymmetry is near 1, Vzz's sign and axis say little."]}, "run_times": {"this_property": ["r²SCAN single point with electric field gradients, 2 runs (18 atoms, spin-polarised): 68 s (390 k-points) and 3.3 min (770 k-points) on 16 vCPUs (AMD EPYC).", "r²SCAN single point (18 atoms, 390 k-points, spin-polarised): 2.2 min on 16 vCPUs (AMD EPYC).", "Together these used 1.8 vCPU-hours."]}}